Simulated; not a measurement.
{"formula": "BaC2O2N2", "space_group": "R-3c", "property": "electronic permittivity and Born charges", "method": {"name": "HSE06 perturbation theory, with the ions held, on the structure from r²SCAN", "program": "dft", "known_error": "In our tests of HSE06 on 19 crystals without moments, the electronic permittivity was typically 2% from the measured one, and at worst 35% too low."}, "notes": ["Those differ slightly, which adds to the error of any difference between the runs, and can by itself fail a check.", "The indices and the reflectance, at normal incidence, hold well below the gap and above the vibrations, and the polarisability is by Clausius and Mossotti's relation. A single permittivity is a mean over directions, and the single index and the reflectance follow from the mean electronic permittivity. The principal indices are listed lowest first, and the birefringence is their spread.", "Tensors have x along a and y in the plane of a and b, and a Born tensor is that of the atom at its site's listed position, with a row for each direction of the field. An element's sites are numbered in the structure's order.", "The structure's stability wasn't tested in HSE06.", "The remaining notes are on the crystal's structure and ground state.", "The gap in r²SCAN is typically 20 to 30% too narrow, by our tests."], "caution": "Some of these results are doubtful; see the notes after them.", "values": {"electronic_permittivity": 2.95, "refractive_index": 1.72, "principal_refractive_indices": [1.52, 1.809, 1.809], "birefringence": 0.289, "reflectance_below_the_gap": 0.07, "electronic_polarisability_Å3_per_formula_unit": 9.28, "electronic_permittivity_tensor": [[3.27, 0, 0], [0, 3.27, 0], [0, 0, 2.31]], "born_charges_e": [{"site": "Ba1", "mean": 2.9, "tensor": [[2.7, 0, 0], [0, 2.7, 0], [0, 0, 3.32]]}, {"site": "Ba2", "mean": 2.76, "tensor": [[3.07, 0.05, 0], [-0.05, 3.07, 0], [0, 0, 2.14]]}, {"site": "C", "mean": 1.96, "tensor": [[2.27, -0.47, -0.03], [-0.51, 3.26, 0.06], [0.01, 0, 0.36]]}, {"site": "O", "mean": -1.83, "tensor": [[-1.43, -0.53, -0.13], [-0.5, -2.96, 0.07], [-0.13, 0.14, -1.09]]}, {"site": "N", "mean": -1.54, "tensor": [[-2.47, -0.5, 0.05], [-0.47, -1.61, 0.02], [0.05, 0.01, -0.54]]}]}, "structure": {"cell": {"a": 7.101, "c": 40.674}, "sites": [["Ba", "6a", 0, 0, 0.25], ["Ba", "12c", 0, 0, 0.1498], ["C", "36f", 0.038, 0.2023, 0.4621], ["O", "36f", 0.0068, 0.2685, 0.703], ["N", "36f", 0.0391, 0.2107, 0.5385]], "relaxed_in": "r²SCAN", "starting_structure": "a calculated one from the Materials Project"}, "ground_state": {"method": "r²SCAN", "program": "dft", "energy_above_hull_meV_per_atom": 0, "magnetic_order": "none"}, "notes_on_the_results": {"notes": ["The field's k-mesh was a little too coarse. So HSE06's response is corrected by two thirds of the change that r²SCAN shows from that mesh to a converged one, since HSE06's electronic permittivity changed by about that share in our tests. Uncorrected, the mean electronic permittivity is 2.93.", "The remaining notes are on the crystal's structure and ground state.", "An estimate puts this formula's other structure higher. It rests on a stored DFT result in the DFT code's r²SCAN+rVV10, shifted by a fit to the scale of the DFT code's r²SCAN. Only the shift depends on a structure that a learned potential relaxed."]}, "run_times": {"this_property": ["HSE06 single point (42 atoms, 4 k-points): 13 s on 16 vCPUs (AMD EPYC).", "HSE06 DFPT permittivity and Born charges with their ground state (42 atoms, 4 k-points): 15 min on 16 vCPUs (AMD EPYC).", "r²SCAN DFPT permittivity and Born charges with their ground state (42 atoms, 4 k-points): 83 s on 16 vCPUs (AMD EPYC).", "r²SCAN DFPT permittivity and Born charges with their ground state (42 atoms, 25 k-points, further k-points of its own for the field's response): 24 s on 16 vCPUs (AMD EPYC).", "Together these used 4.4 vCPU-hours."]}}